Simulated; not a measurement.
{"formula": "Fe3Ge2O8", "space_group": "P2_1/c", "property": "lattice thermal conductivity", "of": {"temperature_K": 600}, "method": {"name": "the phonons' Boltzmann equation with three-phonon, four-phonon and isotope scattering but none by spins, and wave-like tunnelling between branches, on forces from r²SCAN+U", "program": "The DFT code, phono3py 4.13 and FourPhonon 1.3, with our own scripts for the force constants", "known_error": "In our test of r²SCAN near 300 K on 44 crystals that are bonded in three dimensions, it lay typically 13% above single crystals' measured values and 50% above polycrystals', and one in ten was off by a factor of 2. None of those was a metal or a magnet, or held hydrogen."}, "notes": ["The conductivity is a mean over directions, for the perfect lattice as it is at 0 K, whether or not that survives to this temperature.", "The force constants were fitted to the forces in 70 randomly displaced supercells, with Born charges found by perturbation theory with PBEsol+U, on the crystal as relaxed in that, with a U of 3.5 eV on Fe.", "The forces are those of the ferrimagnetic state that was calculated, at 0 K. Heat that the spins carry is left out, and so is their scattering of phonons. That scattering would lower the lattice's part, above all where the spins are disordered. In our test at 300 K, MnF₂, MnO and MnTe, and NiO and Fe₂O₃ with a U, came out at 0.7 to 1.4 times their measured conductivities, but Cr₂O₃ at 3.4 times.", "The strongest bonds set the cubic forces' share, which says little of a loosely held atom.", "The carriers' medians are weighted by the heat that each mode carries, and that of the free path needn't be the product of the other two. These medians follow whichever modes still carry the heat, so more scattering can raise them.", "Branches are counted from the lowest at each wavevector.", "The phonons' mesh has 75 wavevectors, and a listed mode's share of the heat is that of all its equivalent wavevectors together. The modes nearest Γ also stand for the longer waves that the mesh misses, so their shares, and those of the lowest frequencies, depend on the mesh.", "Tunnelling between branches is in the conductivity, and is left out of the shares of the heat and of the medians.", "An element's sites are numbered in the order in which the structure lists them.", "The heat capacity and the diffusivity too are the vibrations' alone.", "Wavevectors q are in the reciprocal axes of the conventional cell.", "The remaining notes are on the crystal's structure and ground state.", "In our tests on oxides, the gap in r²SCAN with a U missed measured ones by 0.5 eV on average, and was about as often too wide as too narrow.", "r²SCAN+U can choose the wrong magnetic order, or give one to a crystal that really has none."], "structure": {"cell": {"a": 8.548, "b": 8.336, "c": 9.215, "beta": 117.65}, "sites": [["Fe", "4e", 0.07, 0.143, 0.1052], ["Fe", "4e", 0.1959, 0.6161, 0.8721], ["Fe", "4e", 0.3447, 0.6151, 0.6405], ["Ge", "4e", 0.2176, 0.5204, 0.2323], ["Ge", "4e", 0.3698, 0.2496, 0.4865], ["O", "4e", 0.0492, 0.1214, 0.6331], ["O", "4e", 0.0871, 0.5985, 0.6275], ["O", "4e", 0.1701, 0.6385, 0.3671], ["O", "4e", 0.2027, 0.1195, 0.3589], ["O", "4e", 0.2915, 0.6291, 0.1153], ["O", "4e", 0.297, 0.1315, 0.0993], ["O", "4e", 0.405, 0.1066, 0.8585], ["O", "4e", 0.4345, 0.6532, 0.8869]], "relaxed_in": "r²SCAN+U (U = 2.5 eV on Fe)", "starting_structure": "a measured one from the Crystallography Open Database"}, "values": {"conductivity_W_per_m_K": 3.6, "conductivity_by_axis_W_per_m_K": {"a": 3.3, "b": 3.9, "c": 3.3}, "principal_conductivities_W_per_m_K": [3.2, 3.7, 3.9], "isotopically_pure_conductivity_W_per_m_K": 3.6, "conductivity_in_100_nm_grains_W_per_m_K": 2.8, "conductivity_by_axis_within_one_100_nm_grain_W_per_m_K": {"a": 2.6, "b": 3.0, "c": 2.7}, "frequency_below_which_heat_is_carried_in_100_nm_grains_cm-1": {"50%": 69, "90%": 162}, "percent_of_heat_by_the_lowest_three_branches_in_100_nm_grains": 72, "lattice_thermal_diffusivity_mm2_per_s": 1.1, "isochoric_heat_capacity_MJ_per_m3_K": 3.39, "heat_carriers": {"median_free_path_nm": 31, "median_speed_km_per_s": 3.5, "median_lifetime_ps": 6.7, "percent_of_heat_capacity_that_carries_half_the_heat": 0.37}, "frequency_below_which_heat_is_carried_cm-1": {"50%": 58, "90%": 124}, "percent_of_heat_by_frequency_cm-1": {"0 to 50": 32, "50 to 75": 32, "75 to 100": 19, "100 to 125": 7, "125 to 150": 2, "150 to 175": 2, "175 to 200": 1, "200 to 225": 1, "over 225": 4}, "percent_of_heat_by_branch": {"1": 25, "2": 36, "3": 20, "4": 4, "5": 3, "6": 1, "7 to 156": 12}, "modes_that_carry_the_most_heat": [{"branch": 2, "at": "q = (1/5, 0, 0)", "equivalent_wavevectors": 2, "frequency_cm-1": 32, "speed_km_per_s": 3.6, "lifetime_ps": 45, "percent_of_heat": 6.3}, {"branch": 2, "at": "q = (0, 1/5, 0)", "equivalent_wavevectors": 2, "frequency_cm-1": 33, "speed_km_per_s": 4.1, "lifetime_ps": 34, "percent_of_heat": 5.3}, {"branch": 1, "at": "q = (0, 1/5, 0)", "equivalent_wavevectors": 2, "frequency_cm-1": 28, "speed_km_per_s": 3.5, "lifetime_ps": 42, "percent_of_heat": 5.0}, {"branch": 3, "at": "q = (1/5, 1/5, 0)", "equivalent_wavevectors": 4, "frequency_cm-1": 78, "speed_km_per_s": 6.0, "lifetime_ps": 6.6, "percent_of_heat": 4.5}, {"branch": 3, "at": "q = (1/5, 0, 0)", "equivalent_wavevectors": 2, "frequency_cm-1": 57, "speed_km_per_s": 6.3, "lifetime_ps": 9.0, "percent_of_heat": 3.9}, {"branch": 2, "at": "q = (1/5, 0, −1/3)", "equivalent_wavevectors": 2, "frequency_cm-1": 48, "speed_km_per_s": 3.8, "lifetime_ps": 16, "percent_of_heat": 3.9}, {"branch": 3, "at": "q = (0, 1/5, 0)", "equivalent_wavevectors": 2, "frequency_cm-1": 55, "speed_km_per_s": 6.6, "lifetime_ps": 7.8, "percent_of_heat": 3.3}, {"branch": 2, "at": "q = (0, 0, 1/3)", "equivalent_wavevectors": 2, "frequency_cm-1": 55, "speed_km_per_s": 3.8, "lifetime_ps": 15, "percent_of_heat": 3.0}], "heat_capacity_weighted_anharmonic_linewidth_percent_of_frequency": 3.7, "cubic_forces_at_classical_thermal_displacements_percent_of_harmonic": 22, "four_phonon_percent_of_heat_carrying_phonons_scattering": 6, "tunnelling_percent_of_conductivity": 23}, "ground_state": {"method": "r²SCAN+U", "program": "dft", "energy_above_hull_meV_per_atom": 14, "magnetic_order": "ferrimagnetic"}, "notes_on_the_results": {"notes": ["The direction of the lowest principal value lies 31° from a.", "The conductivity would be 5% higher without four-phonon scattering, and unchanged in the relaxation-time approximation.", "Our own correction for the longest sound waves, which phono3py's mesh samples poorly, gives 17% of the conductivity.", "The grains' walls are taken to scatter every phonon. The conductivity in grains includes 0.85 W/(m K) of tunnelling, which was calculated again with the walls' scattering added to the modes' widths. The values by axis within one grain include tunnelling.", "Tunnelling isn't calculated again for the mean values without four-phonon scattering and with one isotope of each element, but is held at 0.84 W/(m K).", "By the fitted force constants, the lowest optical mode at Γ is 104 cm⁻¹, with 57% of its kinetic energy on Fe (30% on Fe1 and 20% on Fe3), 26% on Ge (23% on Ge2) and 17% on O; and the lowest mode of the waves that double the cell, at q = (1/2, 0, 0), is 68 cm⁻¹, moving the atoms mostly along b, with 43% of its kinetic energy on Fe (18% on Fe1 and 13% on Fe2), 32% on Ge (17% on Ge1 and 15% on Ge2) and 25% on O. A mode can be low because its atoms are heavy, so these shares needn't show which atom is held most loosely.", "A separate calculation of its harmonic spectrum, by frozen waves, found no imaginary mode at its own wavevectors."]}, "run_times": {"this_property": ["Drawing of randomly displaced supercells: 7 s on 4 vCPUs (AMD EPYC).", "r²SCAN+U single point, 74 runs (spin-polarised): from 3.0 min (208 atoms, 2 k-points) to 41 min (260 atoms, 2×2×2 k-mesh) on 16 vCPUs, summing to 11 h.", "PBEsol+U single point, 3 runs (52 atoms, spin-polarised): from 31 s (16 k-points) to 64 s (72 k-points) on 16 vCPUs (Intel Xeon), summing to 2.4 min.", "PBEsol+U search for the lowest filling of the orbitals (52 atoms, 6 k-points, spin-polarised, light settings): 1.9 min on 16 vCPUs (Intel Xeon).", "PBEsol+U relaxation (52 atoms, 16 k-points, spin-polarised, 7 steps): 84 s on 16 vCPUs (Intel Xeon).", "PBEsol+U single point with band energies, 2 runs (52 atoms, 72 k-points, spin-polarised): 49 s (bands at 16 k-points) and 2.1 min (bands at 55 k-points) on 16 vCPUs.", "PBEsol+U DFPT permittivity and Born charges with their ground state (52 atoms, 48 k-points, 96-point k-mesh for the field's response in a reduced basis, spin-polarised): 40 min on 32 vCPUs (Intel Xeon).", "phono3py and FourPhonon, phonon Boltzmann transport with three-phonon scattering and randomly sampled four-phonon processes, after a fit of force constants to given forces (52 atoms, 75 three-phonon q-points): 29 min on 16 vCPUs (Intel Xeon).", "Together these used 205 vCPU-hours."]}}